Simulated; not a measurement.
{"formula": "Li4GeS4", "space_group": "Pnma", "property": "relaxed structure and ground state", "method": {"name": "PBE", "program": "VASP 6.6.1", "in_general": "The crystal is relaxed with density functional theory in VASP, a plane-wave PAW code, using PBE, a GGA functional, with spin. DFT starts from a learned potential's guess (PET-MAD or PET-OMat) where that lies near the starting structure, and from the starting structure too where the guess goes far. A few collinear magnetic orders are tried wherever a moment survives, and the relaxation keeps the starting symmetry unless such an order lowers it. All this is at 0 K, for perfectly ordered crystals, without zero-point energy, spin–orbit coupling, a Hubbard U or long-range dispersion forces. VASP gives the energies, forces and stresses, and our own optimiser moves the atoms and the cell, with the stress corrected for the finite cutoff."}, "values": {"volume_Å3_per_atom": 18.97, "density_g_per_cm3": 2.22, "formation_energy_eV_per_atom": -1.072, "band_gap_eV": 2.47, "least_direct_gap_eV": 2.58, "magnetic_order": "none"}, "structure": {"cell": {"a": 14.127, "b": 7.786, "c": 6.209}, "sites": [["Li", "4a", 0, 0, 0], ["Li", "4c", 0.0864, 0.25, 0.3724], ["Li", "8d", 0.1778, 0.5021, 0.813], ["Ge", "4c", 0.4108, 0.25, 0.8502], ["S", "4c", 0.0625, 0.25, 0.7692], ["S", "4c", 0.4137, 0.25, 0.2098], ["S", "8d", 0.1563, 0.5126, 0.2169]], "relaxed_in": "PBE", "starting_structure": "a measured one from the Crystallography Open Database", "before_relaxation": {"space_group": "Pnma", "cell": {"a": 14.034, "b": 7.755, "c": 6.15}, "sites": [["Li", "4a", 0, 0, 0], ["Li", "4c", 0.0873, 0.25, 0.3685], ["Li", "8d", 0.1768, 0.5027, 0.8003], ["Ge", "4c", 0.4108, 0.25, 0.8506], ["S", "4c", 0.061, 0.25, 0.7685], ["S", "4c", 0.4129, 0.25, 0.2034], ["S", "8d", 0.1572, 0.5149, 0.2242]]}}, "measured": ["Measured at an unlisted temperature: a = 14.034 Å, b = 7.755 Å and c = 6.150 Å (Solid State Ionics 154, 789, 2002; COD 1531922). The relaxed volume is 2.0% larger. In the measured cell, the relaxed fractional coordinates put every atom within 0.08 Å of its measured place."], "notes_on_the_results": {"notes": ["Relaxed Li₄GeS₄: space group Pnma, 36 atoms in the primitive cell, 18.97 Å³ per atom, 2.22 g/cm³", "Neighbours: Li1 has 6 S (2 at 2.57, 2 at 2.59 and 2 at 2.92 Å) and 2 Li at 2.77 Å [LiS₆ octahedron, uneven bonds, angles 87 to 93°]. Li2 and Li3 have 4 S at 2.41 to 2.57 Å [LiS₄, with angles of 93 to 124°]. Ge has 4 S (1 at 2.23, 2 at 2.24 and 1 at 2.27 Å) [GeS₄ tetrahedron]. S1 has 1 Ge at 2.27 Å and 5 Li (1 at 2.49 and 4 at 2.57 Å). S2 has 1 Ge at 2.23 Å and 5 Li (2 at 2.41, 1 at 2.49 and 2 at 2.92 Å). S3 has 1 Ge at 2.24 Å and 4 Li at 2.42 to 2.59 Å. The shortest Li–Ge distance is 3.02 Å.", "Formation energy: −1.072 eV per atom, from bcc Li (space group Im-3m), Ge (space group Fd-3m) and orthorhombic S₈ (space group Fddd).", "Magnetism: no moments survive from a start with parallel spins.", "Band gap (PBE): 2.47 eV, indirect, from Γ to a point near k = (0, 0, 0.33). The least direct gap is 2.58 eV, at Γ. Here k is in the reciprocal axes of the conventional cell."]}, "run_times": {"this_calculation": ["The learned potential PET-MAD, first guess at the structure, which DFT may not use (36 atoms): 14 s on 4 vCPUs (Intel Xeon).", "VASP, PBE single point, 2 runs (36 atoms): 79 s (8 k-points, spin-polarised, light settings) and 1.7 min (36 k-points) on 32 vCPUs.", "The learned potential PET-OMat, finite-difference Hessian to precondition DFT's relaxation (36 atoms): 8 s on 4 vCPUs (Intel Xeon).", "VASP, PBE relaxation (36 atoms, 8 k-points, 3 steps): 2.2 min on 32 vCPUs (AMD EPYC).", "VASP, PBE single point with band energies (36 atoms, 18 k-points, bands at 62 k-points): 7.6 min on 32 vCPUs (Intel Xeon).", "Together these used 6.9 vCPU-hours."]}}